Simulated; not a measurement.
{"formula": "Na2NpSbSe4", "space_group": "P2/m", "property": "magnetic ordering temperature, exchange couplings and magnons", "method": {"name": "r²SCAN+rVV10 fit to collinear orders' energies, with a classical Monte Carlo", "program": "The DFT code and UppASD 6.0.2", "known_error": "Our tests had too few crystals with such spins to give its error."}, "notes": ["The couplings are from the energies of collinear orders, with the relaxed crystal held. 20 runs were made, in cells of up to 32 atoms. The k-meshes have 24 to 60 points.", "The Curie–Weiss temperature is much rougher than an ordering temperature, and can have the wrong sign where couplings compete.", "With the same couplings, quantum spins S would have mean-field and Curie–Weiss temperatures (S + 1)/S times as large as these classical ones.", "The remaining notes are on the crystal's structure and ground state.", "A partly filled 5f shell has several states in r²SCAN, and a calculation can end in one that is up to 0.1 eV per atom above the lowest, with another gap and another ranking of the magnetic orders.", "The ground state's moments on neptunium are the spins alone, without the orbital moments that spin–orbit coupling brings. The real moments on neptunium, and their order, may be quite different, or they may vanish.", "r²SCAN puts the filled 5f levels of neptunium too high and the empty ones too low, so the real gap may be much wider than r²SCAN's.", "The ground state's two gaps alone don't show whether spin–orbit coupling has inverted the bands.", "With spin–orbit coupling a gap in r²SCAN+rVV10 is usually too narrow, unless the bands are inverted, so it needn't be nearer the real one than the gap without.", "r²SCAN+rVV10 can choose the wrong magnetic order, or give one to a crystal that really has none."], "caution": "Some of these results are doubtful; see the notes after them.", "structure": {"cell": {"a": 7.252, "b": 4.176, "c": 7.297, "beta": 109.31}, "sites": [["Na", "1a", 0, 0, 0], ["Na", "1e", 0.5, 0.5, 0], ["Np", "1f", 0, 0.5, 0.5], ["Sb", "1g", 0.5, 0, 0.5], ["Se", "2m", 0.2508, 0, 0.739], ["Se", "2n", 0.2585, 0.5, 0.2637]], "relaxed_in": "r²SCAN+rVV10", "starting_structure": "a calculated one from the Alexandria database"}, "values": {"neel_temperature_K": null}, "ground_state": {"method": "r²SCAN+rVV10", "program": "dft", "energy_above_hull_meV_per_atom": 19, "magnetic_order": "antiferromagnetic"}, "notes_on_the_results": {"notes": ["Because of the f moments of Np, none of the figures below is given as a value.", "They are fitted to E = −Σ J e·e over pairs of unit vectors, so a positive J favours parallel spins. There are 7 couplings, out to 8.4 Å, which take in those of longer bonds. Of the couplings, 5 are too small to tell from none, and taken as none. The fit misses the energies by 2.3 meV per spin, where those energies span 45 meV per spin. So large a misfit could hide weak couplings that matter, so the results are rough. The spins are Np 4.0 μB, by the orders' net moments. Spin–orbit coupling is left out, and the functional describes the f moments of Np badly, so what follows may be far from the truth. One of the orders lies 29 meV per spin below the calculated order.", "The chief couplings in meV, each with the first atom's number of such neighbours: Np–Np −14.9 (2 at 4.18 Å), +13.0 (2 at 8.35 Å).", "All of one atom's couplings add up to: Np −3.75 meV.", "Cooled in UppASD, the model ends in a spiral or canted state, 30 meV per spin below this order. In that state the Np–Np pairs at 4.18 Å that are parallel in this order have a mean cosine of −1.00.", "In a classical Monte Carlo (UppASD) it is disordered even at a twenty-fifth of the 215 K of mean field, so no ordering temperature or magnons are given. Its couplings of over a twentieth of the strongest join the spins only into chains. The Curie–Weiss temperature is −15 K for these classical spins."]}, "run_times": {"this_property": ["r²SCAN+rVV10 single point, 20 runs (spin-polarised): from 83 s (32 atoms, 24 k-points) to 23 min (32 atoms, 32 k-points) on 16 vCPUs (Intel Xeon), summing to 2.6 h.", "UppASD, classical Heisenberg Monte Carlo temperature scan with the model's ground state (2 spins and 4 couplings per cell, supercells of some thousands of spins): 20 s on 16 vCPUs (AMD EPYC).", "Together these used 42 vCPU-hours."]}}